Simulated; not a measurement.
{"formula": "PdAuAl2", "space_group": "P4/mmm", "property": "plasma frequency and Fermi velocity", "method": {"name": "r²SCAN", "program": "The DFT code and BoltzTraP2 26.3.1", "known_error": "In our tests on 28 metals, its plasma frequencies missed the measured ones by 13% in the median and were mostly too high, most of all in the magnets Fe and FeSn, at 1.7 and 2.6 times the measured."}, "notes": ["BoltzTraP2 interpolated the bands from 312 irreducible k-points. The sums over the Fermi surface are at 300 K, without spin–orbit coupling. The plasma frequency is Drude's, unscreened. All electrons are taken to have one mean free path λ, which isn't calculated. Correlations that make electrons heavier are left out."], "structure": {"cell": {"a": 3.112, "c": 6.22}, "sites": [["Pd", "1a", 0, 0, 0], ["Au", "1b", 0, 0, 0.5], ["Al", "2h", 0.5, 0.5, 0.2368]], "relaxed_in": "r²SCAN", "starting_structure": "a calculated one from the Alexandria database"}, "values": {"plasma_frequency_eV": 7.62, "rms_fermi_velocity_1e5_m_per_s": 12.7, "resistivity_times_mean_free_path_1e-16_ohm_m2": 11.1, "lowest_plasma_frequency_eV": 7.41, "highest_plasma_frequency_eV": 7.73, "resistivity_times_mean_free_path_along_best_axis_1e-16_ohm_m2": 10.8, "resistivity_times_mean_free_path_along_worst_axis_1e-16_ohm_m2": 11.7}, "ground_state": {"method": "r²SCAN", "program": "dft", "energy_above_hull_meV_per_atom": 75, "magnetic_order": "none"}, "notes_on_the_results": {"notes": ["The plasma frequency is 7.73 eV in the ab plane and 7.41 along c, with a root mean square of 7.62. On their own k-mesh, these sums have 0.21 states per eV and atom at the Fermi level.", "The resistivity times λ is 10.8 × 10⁻¹⁶ Ω m² in the ab plane and 11.7 along c, with a harmonic mean of 11.1."]}, "run_times": {"this_property": ["r²SCAN single point with band energies, 3 runs (4 atoms, 810 k-points): from 8 s (bands at 126 k-points) to 10 s (bands at 320 k-points) on 4 vCPUs (AMD EPYC), summing to 27 s.", "BoltzTraP2, band interpolation and Boltzmann transport, 2 runs (4 atoms, 3 bands): 5 s (312 irreducible k-points) and 7 s (126 irreducible k-points) on 4 vCPUs (AMD EPYC).", "Together these used 2.6 vCPU-minutes."]}}